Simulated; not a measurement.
{"formula": "Tl3CeSb2S6", "space_group": "C2/m", "property": "Mössbauer parameters", "of": {"nucleus": "121Sb"}, "method": {"name": "r²SCAN+rVV10", "program": "dft", "known_error": "These runs use the DFT code's usual PAW data, as the ground state did."}, "notes": ["The parameters are for atoms at rest. Velocities are for the γ ray of 37.13 keV. The coupling is eQVzz, for the ground level's tabulated quadrupole moment Q of −543 mb (Stone, IAEA, INDC(NDS)-0833, 2021).", "The hyperfine field rests on the calculated magnetic order, leaves out its orbital and dipolar parts, and isn't given as a value. At Sb in Pd₂MnSb it was 15% too large (Phys. Rev. C 13, OSTI 7362589).", "Spin–orbit coupling is left out, which can move the gradients at and beside Tl, Ce and Sb. In our tests it moved some heavy elements' by next to nothing, and Bi's in Bi₂Se₃ by over half.", "The gradients are those of the magnetic state, whose order, uneven filling of the orbitals or slight distortion can give a site a gradient or an asymmetry that the structure's symmetry forbids.", "The remaining notes are on the crystal's structure and ground state.", "r²SCAN leaves the 4f electron of trivalent Ce at the Fermi level, which can make an insulator a metal. A partly filled 4f shell has several states in r²SCAN, and a calculation can end in one that is up to 0.1 eV per atom above the lowest.", "r²SCAN+rVV10 can give a metal moments that are too large, or that the real one lacks, and can choose the wrong order."], "caution": "The crystal's structure or ground state is in some doubt; see the notes after the results.", "structure": {"cell": {"a": 7.065, "b": 12.2, "c": 7.706, "beta": 107.7}, "sites": [["Tl", "2a", 0, 0, 0], ["Tl", "4g", 0, 0.3356, 0], ["Ce", "2d", 0, 0.5, 0.5], ["Sb", "4h", 0, 0.166, 0.5], ["S", "4i", 0.2239, 0, 0.7019], ["S", "8j", 0.241, 0.3292, 0.7074]], "relaxed_in": "r²SCAN+rVV10", "starting_structure": "a calculated one from the Alexandria database"}, "values": {"sites": {"Sb": {"isomer_shift_mm_per_s": -8.52, "quadrupole_coupling_mm_per_s": 0.49, "Vzz_1e21_V_per_m2": -1.13, "asymmetry": 0.38, "Vzz_axis": "at 55° to its shortest bond (to S)", "contact_hyperfine_field_T": null}}}, "ground_state": {"method": "r²SCAN+rVV10", "program": "dft", "energy_above_hull_meV_per_atom": 31, "magnetic_order": "ferromagnetic", "kind_of_order_is_decided_in_this_method": false}, "notes_on_the_results": {"notes": ["At Sb the calculation gives a contact hyperfine field of −2.4 T, counted as positive along the crystal's net spin moment.", "The isomer shift is against InSb, from the density at the nucleus by a straight line that is fitted to the measured shifts of 16 sites. How well it ranks similar crystals hasn't been tested.", "The remaining notes are on the crystal's structure and ground state.", "The magnetic order is undecided, since the lowest states are too close to rank with confidence.", "The magnetic order is in doubt, since the runs that ranked the orders may have filled the orbitals differently.", "The ground state's Fermi level lies above a gap of about 0.9 eV, with 1 electron between them for every 12 atoms."]}, "run_times": {"this_property": ["r²SCAN+rVV10 single point with electric field gradients (12 atoms, 648 k-points, spin-polarised): 1.8 min on 16 vCPUs (Intel Xeon).", "r²SCAN+rVV10 single point with electric field gradients on a coarser k-mesh as a check (12 atoms, 294 k-points, spin-polarised): 94 s on 16 vCPUs (Intel Xeon).", "Together these used 54 vCPU-minutes."]}}